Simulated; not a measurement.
{"formula": "TaNb2O6", "space_group": "P4_2/mnm", "property": "plasma frequency and Fermi velocity", "method": {"name": "r²SCAN", "program": "The DFT code and BoltzTraP2 26.3.1", "known_error": "In our tests on 28 metals, its plasma frequencies missed the measured ones by 13% in the median and were mostly too high, most of all in the magnets Fe and FeSn, at 1.7 and 2.6 times the measured."}, "notes": ["BoltzTraP2 interpolated the bands from 252 irreducible k-points. The sums over the Fermi surface are at 300 K, without spin–orbit coupling. The plasma frequency is Drude's, unscreened. All electrons are taken to have one mean free path λ, which isn't calculated. Correlations that make electrons heavier are left out."], "structure": {"cell": {"a": 4.923, "c": 8.823}, "sites": [["Ta", "2a", 0, 0, 0], ["Nb", "4e", 0, 0, 0.3492], ["O", "4f", 0.2798, 0.2798, 0], ["O", "8j", 0.2983, 0.2983, 0.3363]], "relaxed_in": "r²SCAN", "starting_structure": "a calculated one from the Alexandria database"}, "values": {"plasma_frequency_eV": 2.19, "rms_fermi_velocity_1e5_m_per_s": 3.05, "resistivity_times_mean_free_path_1e-16_ohm_m2": 31.6, "lowest_plasma_frequency_eV": 1.07, "highest_plasma_frequency_eV": 2.58, "resistivity_times_mean_free_path_along_best_axis_1e-16_ohm_m2": 22.9, "resistivity_times_mean_free_path_along_worst_axis_1e-16_ohm_m2": 133}, "ground_state": {"method": "r²SCAN", "program": "dft", "energy_above_hull_meV_per_atom": 37, "magnetic_order": "none"}, "notes_on_the_results": {"notes": ["The plasma frequency is 2.58 eV in the ab plane and 1.07 along c, with a root mean square of 2.19.", "The resistivity times λ is 22.9 × 10⁻¹⁶ Ω m² in the ab plane and 133 along c, with a harmonic mean of 31.6."]}, "run_times": {"this_property": ["r²SCAN single point with band energies, 5 runs (18 atoms, 192 k-points): from 7 s (bands at 50 k-points) to 17 s (bands at 320 k-points) on 16 vCPUs (AMD EPYC), summing to 62 s.", "BoltzTraP2, band interpolation and Boltzmann transport, 3 runs (18 atoms, 4 bands): from 2 s (50 irreducible k-points) to 2 s (252 irreducible k-points) on 4 vCPUs (AMD EPYC), summing to 6 s.", "Together these used 17 vCPU-minutes."]}}